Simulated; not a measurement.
{"formula": "TbCuB5O10", "space_group": "Ibam", "property": "spontaneous polarisation and its reversal", "method": {"name": "the symmetry of the structure as r²SCAN relaxed it, within 0.03 Å", "program": "our DFT code", "known_error": "A shallow polar well can be lost in this method, as that of SbSI, a real ferroelectric, was in our tests."}, "notes": ["The remaining notes are on the crystal's structure and ground state.", "A measured crystal that otherwise matches it is reported with a distortion to a lower symmetry, which the calculated one lacks.", "Tb is calculated as trivalent, with its 4f electrons held in the core, so their moment and levels are left out. Its PAW file is pslibrary's, regenerated with an added f projector that was set by agreement with VASP.", "Tb's filled 4f level can really lie above the anions' bands, and narrow the gap greatly.", "r²SCAN can choose the wrong magnetic order, or give one to a crystal that really has none."], "caution": "The crystal's structure or ground state is in some doubt; see the notes after the results.", "structure": {"cell": {"a": 6.261, "b": 8.465, "c": 12.713}, "sites": [["Tb", "4a", 0, 0, 0.25], ["Cu", "4c", 0, 0, 0], ["B", "4b", 0.5, 0, 0.25], ["B", "16k", 0.1158, 0.3105, 0.0979], ["O", "8j", 0.1497, 0.3787, 0], ["O", "16k", 0.0606, 0.1582, 0.1093], ["O", "16k", 0.1483, 0.4057, 0.1856]], "relaxed_in": "r²SCAN", "starting_structure": "a measured one from the Crystallography Open Database"}, "values": {"spontaneous_polarisation_μC_per_cm2": 0}, "ground_state": {"method": "r²SCAN", "program": "our DFT code", "energy_above_hull_meV_per_atom": 29, "magnetic_order_without_4f_moments": "ferromagnetic", "kind_of_order_is_decided_in_this_method": false}, "notes_on_the_results": {"notes": ["The polar starting structure relaxes into one that isn't polar, and so has nothing to reverse.", "The remaining notes are on the crystal's structure and ground state.", "The crystal's relaxation began in space group Iba2 with 34 atoms in the primitive cell, and ended within 0.03 Å of the higher symmetry of space group Ibam.", "The magnetic order is undecided, since the lowest states are too close to rank with confidence.", "Without a U, the gap in r²SCAN of a compound with moments on an open d shell can be several times too narrow."]}}